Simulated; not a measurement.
{"formula": "GdRu2P2", "space_group": "I4/mmm", "property": "altermagnetism and spin splitting", "method": {"name": "r²SCAN", "program": "dft", "known_error": "Its classing of a given order agreed with a second analysis for all 137 antiferromagnets in our tests, so it is as sure as the calculated order and structure."}, "notes": ["The remaining notes are on the crystal's structure and ground state.", "r²SCAN can choose the wrong magnetic order in a metal."], "structure": {"cell": {"a": 4.037, "c": 9.676}, "sites": [["Gd", "2a", 0, 0, 0], ["Ru", "4d", 0, 0.5, 0.25], ["P", "4e", 0, 0, 0.3724]], "relaxed_in": "r²SCAN", "starting_structure": "a calculated one from the Materials Project"}, "values": {"is_altermagnet": false, "largest_spin_moment_within_a_sphere_μB": 7.07}, "ground_state": {"method": "r²SCAN", "program": "dft", "energy_above_hull_meV_per_atom": 0, "magnetic_order": "antiferromagnetic"}, "notes_on_the_results": {"notes": ["In the calculated order, spins are parallel out to 4.04 Å, and opposed in all of the Gd–Gd pairs at 5.62 Å and in none at 5.71 Å. The real crystal's pattern can be another.", "It isn't an altermagnet, since a translation takes one spin's atoms to the other's, which makes the two spins' bands the same at every k-point. None of the orders that were searched is one."]}}